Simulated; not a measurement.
{"formula": "Ca8Ir2Ag", "space_group": "Cm", "property": "Bader charges", "method": {"name": "r²SCAN, with Bader's analysis of the density", "program": "our DFT code", "known_error": "In our tests on over 100 crystals, our DFT code's and VASP's mean charges of an element differed by 0.01 e in the median, and by about 0.3 e at most, in perchlorates, where our DFT code's match a calculation with all the electrons."}, "notes": ["Sites are numbered by element in the order of the structure's list, and are given only where an element's atoms differ by 0.05 e or more.", "A Bader charge is not an oxidation state: in a salt it's usually smaller, and in an alloy it also counts how the atoms share the space.", "Our own script averages the atoms' charges, and gives any maximum of the density on a bond between two like atoms of a non-metal or metalloid to those atoms.", "Electrons between the atoms, as in an electride, count as an atom's unless the density has a maximum there.", "The values leave out spin–orbit coupling."], "values": {"mean_charges_e": {"Ca": 1.14, "Ir": -3.47, "Ag": -2.21}, "charges_of_unlike_sites_e": {"Ca1": 1.15, "Ca2": 1.14, "Ca3": 1.19, "Ca4": 1.12, "Ca5": 1.11}, "mean_basin_volumes_Å3": {"Ca": 19.0, "Ir": 59.3, "Ag": 57.6}}, "structure": {"cell": {"a": 8.924, "b": 13.066, "c": 5.806, "beta": 104.14}, "sites": [["Ca", "2a", 0, 0, 0], ["Ca", "2a", 0.2404, 0, 0.5804], ["Ca", "4b", 0.1169, 0.2593, 0.7861], ["Ca", "4b", 0.316, 0.3636, 0.3691], ["Ca", "4b", 0.4205, 0.137, 0.1983], ["Ir", "4b", 0.1194, 0.1846, 0.2886], ["Ag", "2a", 0.6179, 0, 0.8841]], "relaxed_in": "r²SCAN", "starting_structure": "a calculated one from the Alexandria database"}, "ground_state": {"method": "r²SCAN", "program": "our DFT code", "energy_above_hull_meV_per_atom": 47, "magnetic_order": "none"}, "run_times": {"this_property": ["Our DFT code, r²SCAN single point with Bader charges (11 atoms, 324 k-points): 25 s on 16 vCPUs (AMD EPYC)."]}}